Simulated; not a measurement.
{"title": "Diffusion of Cr through IrAl, by Ir vacancies", "series": ["Cr in intermetallic compounds, on a host atom's site", "Guests in IrAl, on the Ir site"], "method": "Plane-wave PAW DFT in our DFT code, in a neutral periodic cell of the ideal crystal, of fixed size, at 0 K, with no zero-point energy or spin–orbit coupling. The learned potential PET-OMat-S 1.0 proposed starting structures, and gives none of the values. r²SCAN relaxed them with quicker settings: a 2×2×2 k-mesh, a smearing of 0.2 eV, coarser grids, larger cores for a host's late metals, and plane waves that fade out around 390 eV. r²SCAN's energies are single points at those structures, on a 5×5×5 mesh (interpolated from a coarser one) with that cutoff at 570 eV and a search for lower electronic and magnetic states, and are extrapolated from a smearing of 0.1 eV to none. PBEsol, RPBE and optB86b-vdW gave single points on the coarse mesh, with spin only where r²SCAN has moments and with those structures stretched to each one's own lattice, and take r²SCAN's correction for the mesh.", "search": "The potential found 7 forms and tried 35 paths between them. r²SCAN then made 7 relaxations, screened the saddles that could matter by single points, and made 5 climbing-image elastic bands, from bent starts. No saddle's vibrations were calculated. The search allows one vacancy, within 5.4 Å of the guest, and at most one host atom on a wrong site, so it leaves out clusters of vacancies. This is diffusion through the perfect lattice, while in a real film grain boundaries are often much faster.", "definitions": "The migration barrier is the highest saddle of the lowest path found on which the guest can travel without end, over the defect's lowest form. The pair has to travel as a whole, so the vacancy must also get round the guest, or leave it and come back. A binding energy is positive where the two attract. The activation energies are the highest saddle over the lone guest on its site, with and without the cost of making the vacancy, and hold at low temperature while few guests are paired. But where a vacancy costs less than the binding energy, most guests on these sites are paired in equilibrium, so the one with equilibrium vacancies counts from the pair, and equals the migration barrier. Clusters aren't allowed for. A guest that prefers another sort of site has to pay that difference too. A removed host atom joins its own pure element (face-centred cubic Ir; face-centred cubic Al), so energies for different sites aren't for one equilibrium. A relaxation volume is by how much the defect would swell a free crystal, and directions are on the conventional cell's three axes.", "known_errors": "Against measurements, the main method's activation energies with equilibrium vacancies, taken at a pure element's chemical potential or midway between the two and not at these records' narrower limits, were 51% off on average (2.25 eV, and at worst 101% too high, for Mo in MoSi₂) for 10 cases in TiC, ZrC, NbC, NiAl, MoSi₂, TiSi₂, CoSi₂ and TiN, and 9 were too high. That misses our mark for the values. The other functionals erred alike. The cell's size and the search's limits explain a part. The rest, which wasn't tested, is probably that real samples are off stoichiometry, and diffuse by clusters of defects or along boundaries. So diffusion in a real film may be many decades faster. The barrier wasn't checked apart from the other terms. In tests, a final mesh 1.6 times as dense moved 9 barriers by 0.01 eV on average (0.4% of their size, and 0.03 eV at most), and 21 vacancies' formation energies by 0.03 eV on average (1.4% of their size, and 0.13 eV at most). Cells of twice the size moved 14 barriers by 0.09 eV on average (3.0% of their size, and 0.39 eV at most), and 12 vacancies' formation energies by 0.07 eV on average (2.3% of their size, and 0.29 eV at most). VASP in our DFT code's place moved 7 barriers by 0.01 eV on average (0.3% of their size, and 0.02 eV at most), and 4 vacancies' formation energies by 0.01 eV on average (0.3% of their size, and 0.02 eV at most). The search can miss a lower path or form. Of 53 routes that a test searched again, twice as hard and with other potentials, 4 ended with a saddle or a resting form over 0.1 eV lower, and 2 with one that much higher, by up to 23% of the barrier. Binding energies are less sure in proportion. The denser mesh moved 7 of them by 0.03 eV on average (9% of their size, and 0.06 eV at most), and the larger cells moved 10 by 0.04 eV (10%, and 0.14 eV at most).", "doubts": ["Some of these results are doubtful; see the notes after them."], "host": {"name": "IrAl", "structure": "CsCl type", "space_group": "Pm-3m (221)", "r²SCAN lattice constants, Å": [2.994, 2.994, 2.994], "r²SCAN bulk modulus, GPa": 250, "supercell": "108 sites, at least 12.7 Å from their images", "formation energy, eV per atom": {"r²SCAN": -1.04, "PBEsol": -0.93, "RPBE": -0.92, "optB86b-vdW": -0.93}, "r²SCAN mean Bader charges, e": {"Ir": -2.33, "Al": 2.33}}, "values": {"migration barrier, eV": {"r²SCAN": 5.16, "PBEsol": 4.64, "RPBE": 4.4, "optB86b-vdW": 4.38}, "vacancy's formation energy, eV": {"against pure Ir": {"r²SCAN": 0.61, "PBEsol": 0.62, "RPBE": 0.56, "optB86b-vdW": 0.57}}, "binding energy of the lowest pair, eV": {"r²SCAN": 0.15, "PBEsol": -0.29, "RPBE": -0.07, "optB86b-vdW": -0.31}, "activation energy at a fixed concentration of vacancies, eV": {"r²SCAN": 5.01, "PBEsol": 4.93, "RPBE": 4.47, "optB86b-vdW": 4.69}, "r²SCAN binding energy of a pair 5.19 Å apart, eV": 0.07, "the path's highest hop that moves the guest": {"in which": "the guest moves 2.41 Å and an atom of Al moves 2.36 Å", "its top over the lowest pair, eV": {"r²SCAN": 2.83, "PBEsol": 2.83, "RPBE": 2.57, "optB86b-vdW": 2.72}}, "directions": "That barrier is for travel in all three dimensions.", "agreement": "r²SCAN, PBEsol, RPBE and optB86b-vdW put the migration barrier from 4.38 to 5.16 eV, a spread of 15% of r²SCAN's value."}, "rates": {"about": "Each is log₁₀ of a rate in s⁻¹, as ν exp(−E/kT) with that functional's energy. ν is 3.7 THz, the frequency in a sine-shaped well of the limiting hop's r²SCAN height, length and mass. That leaves out the entropy and the number of equivalent hops, which can add two or more decades, and an error of 0.1 eV is 0.75 decades at 400 °C.", "one pair's passages over the highest saddle": {"100 °C": {"r²SCAN": -57.1, "PBEsol": -50.2, "RPBE": -46.9, "optB86b-vdW": -46.6}, "400 °C": {"r²SCAN": -26.1, "PBEsol": -22.2, "RPBE": -20.4, "optB86b-vdW": -20.3}, "800 °C": {"r²SCAN": -11.7, "PBEsol": -9.2, "RPBE": -8.1, "optB86b-vdW": -8.0}}}, "the lowest form, in r²SCAN": {"form": "The guest is on a site of Ir, 0.03 Å from its centre. Empty site: Ir (4.2 Å from the guest).", "guest's nearest atoms' distances, Å": {"Al": [2.62, 2.62, 2.62, 2.62, 2.64, 2.64, 2.65, 2.65], "Ir": [2.94, 2.94, 2.94, 2.95, 2.98, 2.98]}, "guest's Bader charge, e": 0.37, "guest's Bader volume, Å³": 12.2, "guest's moment, μB": 2.91, "relaxation volume, Å³": -4.5, "atoms around the guest (x y z from it, Å)": "Al 1.49 1.51 -1.53; Al 1.50 -1.51 -1.53; Al -1.53 -1.51 1.50; Al -1.53 1.51 1.50; Al -1.54 1.51 -1.53; Al -1.54 -1.51 -1.53; Al 1.58 1.42 1.58; Al 1.58 -1.42 1.58; Ir 2.94 0.00 -0.05; Ir -0.01 2.94 -0.01; Ir -0.01 -2.94 -0.01; Ir -0.05 0.00 2.95; Ir -2.98 0.00 -0.02; Ir -0.02 0.00 -2.98"}, "the highest saddle, in r²SCAN": {"on a hop in which": "an atom of Ir moves 3.04 Å", "that atom's nearest atoms' distances, Å": {"Al": [2.18, 2.32, 2.35, 2.46]}, "guest's nearest atoms' distances, Å": {"Al": [2.62, 2.62, 2.64, 2.64, 2.64, 2.64, 2.64, 2.65], "Ir": [2.9, 2.91, 2.95, 2.97, 2.99, 2.99]}, "guest's Bader charge, e": 0.37, "guest's Bader volume, Å³": 12.2, "guest's moment, μB": 2.88, "relaxation volume, Å³": 3.7, "atoms around the guest (x y z from it, Å)": "Al 1.51 1.52 -1.51; Al -1.57 -1.39 1.57; Al 1.51 -1.55 -1.50; Al -1.48 -1.53 -1.57; Al -1.49 1.53 -1.56; Al 1.56 1.53 1.49; Al 1.57 -1.52 1.49; Al -1.54 1.52 1.53; Ir -2.90 -0.02 -0.11; Ir 0.11 -0.02 2.91; Ir 0.02 -2.95 -0.02; Ir 0.02 2.97 -0.02; Ir 0.02 0.00 -2.99; Ir 2.99 0.00 -0.01"}, "path": {"about": "Energies here are r²SCAN's with the quicker settings, over form A, which is the lowest with the final ones. These hops can be repeated without end, and each round advances the guest by 2.12 Å along [1 -1 0] on average.", "forms": {"A": {"energy, eV": 0.0, "form": "The guest is on a site of Ir, 0.03 Å from its centre. Empty site: Ir (4.2 Å from the guest)."}, "B": {"energy, eV": 0.07, "form": "The guest is on a site of Ir, 0.04 Å from its centre. Empty site: Ir (5.1 Å from the guest)."}, "C": {"energy, eV": 1.99, "form": "The guest is on a site of Al, 0.15 Å from its centre. Empty or shared site: Ir (2.4 Å from the guest). An atom of Al (2.6 Å from the guest) stands on a site of Ir."}}, "hops": [{"from": "A", "to": "B", "in which": "an atom of Ir moves 3.04 Å", "top, eV": 5.16}, {"from": "B", "to": "A", "in which": "an atom of Ir moves 3.04 Å", "top, eV": 5.16}, {"from": "A", "to": "C", "in which": "the guest moves 2.41 Å and an atom of Al moves 2.36 Å", "top, eV": 2.84}, {"from": "C", "to": "C", "in which": "an atom of Al moves 2.32 Å and an atom of Al moves 2.32 Å", "top, eV": 3.01}, {"from": "C", "to": "A", "in which": "the guest moves 2.41 Å and an atom of Al moves 2.36 Å", "top, eV": 2.84}]}, "notes_on_the_results": {"doubts": ["In r²SCAN this ideal crystal would gain by forming vacancies at any chemical potentials, so a real one probably differs from it, and nothing is given for an equilibrium.", "A host atom's hop limits the path, and atoms can take wrong sites well under its top. Cycles with two host atoms on wrong sites weren't tried, so the barrier is an upper bound."]}, "run_times": ["r²SCAN relaxation of the perfect supercell, in our DFT code (108 atoms): 48 s on 16 vCPUs (AMD EPYC).", "r²SCAN single points at the full cutoff, on the fine mesh with a search for lower electronic states, and on the coarse mesh, in our DFT code, 8 runs (107 to 108 atoms): 33 to 136 s each on one H100.", "single points in PBEsol, RPBE, optB86b-vdW, in our DFT code, 4 runs (107 to 108 atoms): 11 to 120 s each on one H100.", "relaxations of a reference crystal or molecule in each functional, in our DFT code, 8 runs (1 to 2 atoms): 6 to 27 s each on 8 vCPUs (AMD EPYC, AMD EPYC 9755).", "a search for forms and paths with the learned potential PET-OMat-S 1.0, which only proposes structures (107 atoms): 408 s on 8 vCPUs (AMD EPYC).", "a stretch of the search for the lowest path, which is many r²SCAN relaxations and elastic bands, in our DFT code (107 atoms): 193 s on one H100.", "a search for single sites' forms with the learned potential PET-OMat-S 1.0, which only proposes structures, 2 runs (107 to 108 atoms): 34 to 259 s each on 4 vCPUs (Intel Xeon).", "r²SCAN relaxations of one site, in our DFT code, 2 runs (107 to 108 atoms): 35 to 741 s each on 8 vCPUs (AMD EPYC, AMD EPYC 9755)."]}